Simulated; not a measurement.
{"formula": "Cu2GaTeSe2", "space_group": "Cc", "property": "Bader charges", "method": {"name": "r²SCAN, with Bader's analysis of the density", "program": "our DFT code", "known_error": "In our tests on over 100 crystals, our DFT code's and VASP's mean charges of an element differed by 0.01 e in the median, and by about 0.3 e at most, in perchlorates, where our DFT code's match a calculation with all the electrons."}, "notes": ["Sites are numbered by element in the order of the structure's list, and are given only where an element's atoms differ by 0.05 e or more.", "A Bader charge is not an oxidation state: in a salt it's usually smaller, and in an alloy it also counts how the atoms share the space.", "Our own script averages the atoms' charges, and gives any maximum of the density on a bond between two like atoms of a non-metal or metalloid to those atoms.", "Electrons between the atoms, as in an electride, count as an atom's unless the density has a maximum there.", "The values leave out spin–orbit coupling."], "values": {"mean_charges_e": {"Cu": 0.37, "Ga": 0.94, "Te": -0.32, "Se": -0.68}, "charges_of_unlike_sites_e": {"Cu1": 0.34, "Cu2": 0.41, "Se1": -0.71, "Se2": -0.66}, "mean_basin_volumes_Å3": {"Cu": 15.4, "Ga": 15.8, "Te": 33.9, "Se": 28.4}}, "structure": {"cell": {"a": 7.003, "b": 12.086, "c": 6.85, "beta": 108.53}, "sites": [["Cu", "4a", 0, 0.0934, 0], ["Cu", "4a", 0.0018, 0.2586, 0.4775], ["Ga", "4a", 0.4869, 0.085, 0.49], ["Te", "4a", 0.3794, 0.4149, 0.1115], ["Se", "4a", 0.3641, 0.0853, 0.1097], ["Se", "4a", 0.3628, 0.2489, 0.6117]], "relaxed_in": "r²SCAN", "starting_structure": "a calculated one from the Open Quantum Materials Database"}, "ground_state": {"method": "r²SCAN", "program": "our DFT code", "energy_above_hull_meV_per_atom": 26, "magnetic_order": "none"}, "run_times": {"this_property": ["Our DFT code, r²SCAN single point with Bader charges (12 atoms, 336 k-points): 35 s on 16 vCPUs (AMD EPYC)."]}}